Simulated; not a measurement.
{"formula": "Pd2AuSb", "space_group": "Fm-3m", "property": "relaxed structure and formation energy", "method": {"name": "r²SCAN", "program": "our DFT code", "known_error": "On compounds other than oxides and halides in our tests, it missed measured formation enthalpies by 0.06 eV per atom and volumes by 1.6% on average. Its competing phases and elements may have used any of our builds. Put on one zero, their energies agreed within 0.13 meV per atom in nine of ten, but about one magnetic run in fifty ended in another state."}, "notes": ["A learned potential took the relaxation's first steps, and DFT finished it. No distortion of lower symmetry was looked for, except any that an order of spins or orbitals brings, so the crystal may be unstable against one.", "The values with spin–orbit coupling rest on a further run, with no atom moved. All the others leave it out. In our tests on six compounds, our DFT code and VASP differed by 0.01 eV per atom on average in the coupling's effect on the formation energy.", "The hull is built from a list of measured and predicted phases of these elements, in the same method. Most of those were relaxed by a learned potential and then loosely by DFT, which in a few left the potential's cell as it was.", "In our tests the cohesive energies of 22 transition metals missed by 0.4 eV per atom on average, and a compound carries its elements' errors in proportion.", "The states at the Fermi level are averaged over about 0.1 eV.", "The formation energy is relative to fcc Pd (ferromagnetic in r²SCAN, unlike the real metal; the moments lower that metal by about 10 meV per Pd atom), fcc Au and rhombohedral Sb.", "Our list of phases has no other structure of this formula, so none was compared."], "values": {"formation_energy_eV_per_atom": -0.269, "energy_above_hull_meV_per_atom": 65, "cohesive_energy_eV_per_atom": 3.81, "band_gap_eV": 0.0, "states_at_fermi_level_per_eV_per_atom": 0.31, "unenhanced_sommerfeld_coefficient_mJ_per_K2_per_mol_of_atoms": 0.73, "density_g_per_cm3": 12.77, "volume_Å3_per_atom": 17.29, "magnetic_order": "none", "formation_energy_with_spin_orbit_eV_per_atom": -0.259, "band_gap_with_spin_orbit_eV": 0.0, "states_at_fermi_level_with_spin_orbit_per_eV_per_atom": 0.31, "dimensions_of_bonding": 3, "is_polar": false, "nearest_neighbours_Å": {"Pd–Au": 2.82, "Pd–Sb": 2.82}, "neighbours": {"Pd": "4 Au at 2.82 Å, 4 Sb at 2.82 Å and 6 Pd at 3.26 Å", "Au": "8 Pd at 2.82 Å and 6 Sb at 3.26 Å", "Sb": "8 Pd at 2.82 Å and 6 Au at 3.26 Å"}, "lowest_mixture_of_other_formulas": [{"formula": "Pd2Sb", "space_group": "Cmc2_1", "share_of_atoms": 0.75, "formation_energy_eV_per_atom": -0.446, "structure_is_from": "the Materials Project"}, {"formula": "Au", "share_of_atoms": 0.25}], "energy_above_that_mixture_meV_per_atom": 65}, "structure": {"cell": {"a": 6.515}, "sites": [["Pd", "8c", 0.25, 0.25, 0.25], ["Au", "4a", 0, 0, 0], ["Sb", "4b", 0.5, 0.5, 0.5]], "relaxed_in": "r²SCAN", "before_relaxation": {"source": "a calculated one from the Alexandria database", "space_group": "Fm-3m", "cell": {"a": 6.572}, "sites": [["Pd", "8c", 0.25, 0.25, 0.25], ["Au", "4a", 0, 0, 0], ["Sb", "4b", 0.5, 0.5, 0.5]]}}, "notes_on_the_results": {"notes": ["No lower state came from starting with parallel spins."]}, "run_times": {"relaxation_and_ground_state": ["The learned potential PET-MAD, first guess at the structure, which DFT may not use (4 atoms): 13 s on 4 vCPUs (Intel Xeon).", "Our DFT code, r²SCAN single point, 4 runs (4 atoms): from 5 s (5×5×5 k-mesh, spin-polarised) to 6 s (8×8×8 k-mesh, spin-polarised, light settings) on 4 vCPUs (AMD EPYC), summing to 22 s.", "Our DFT code, r²SCAN relaxation, 2 runs (4 atoms): 8 s (8×8×8 k-mesh, 5 steps) and 12 s (15×15×15 k-mesh, 4 steps) on 4 vCPUs (AMD EPYC).", "Our DFT code, r²SCAN single point with band energies (4 atoms, 9×9×9 k-mesh, bands at 108 k-points): 6 s on 4 vCPUs (AMD EPYC).", "Our DFT code, r²SCAN single point with density of states (4 atoms, 2,000 k-points): 8 s on 4 vCPUs (AMD EPYC).", "Our DFT code, r²SCAN+SOC single point with density of states (4 atoms, 2,000 k-points): 11 s on 16 vCPUs (AMD EPYC).", "Together these used 7.5 vCPU-minutes."]}}